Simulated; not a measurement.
{"series": "Core levels after adsorption of HCl on bare silicides and aluminides", "what_changes": "the compound", "about": "These values are gathered from the members' own records, and the series may have further members that aren't given here. A pair of members is compared in the methods that have both. The methods disagree on it if two put it in opposite orders, each by more than any stated margin, and it's otherwise too close to tell if one is within that margin. Signs are counted likewise. A percentage is null where the mean size is within the margin. Agreement between methods doesn't show that they're right.", "quantities": [{"quantity": "Cl 2p3/2 binding energy from the Fermi level, in eV", "methods_and_checks": ["Plane-wave PAW DFT in VASP 6.6.1, as the difference of total energies with and without a core hole, corrected on a surface for the hole's periodic images. Each functional takes the same structure, which r²SCAN+rVV10 in our DFT code relaxed, mostly from a learned potential's proposal. Each element's binding energies are tied to one measured line, so the functionals' agreement on their size shows little, and it's their changes between members that test them. The runs have a frozen core, and on our test molecules r²SCAN's 2p shifts of Al, Si, P and S were on average 6 to 7% larger than all-electron PySCF's, by up to 0.6 eV, and some metals' were off by as large a share or more. A small shift whose initial- and final-state parts nearly cancel can be off by a larger one. A member with unlike atoms of an element gives the sort that its note names. Unless the quantity names an element, that atom can be of another element from one member to the next, as the one that binds comes first. Outside metals each face has its own zero, its vacuum level, so a change of binding energy between faces includes that of their potentials, and spectra wouldn't show it as it stands. Members can differ in their site and coverage, and their own records have the known errors."], "members": [{"member": "bare C54-TiSi₂(001)", "note": "2p3/2 of Cl in HCl, bonded to H, and to Ti of the surface; its sort is unchecked against measurements", "r²SCAN": 201.16, "RPBE": 201.04, "PBEsol": 201.05}, {"member": "bare RuAl(110)", "note": "2p3/2 of Cl in HCl, bonded to H, and to Ru of the surface; its sort is unchecked against measurements", "r²SCAN": 200.71, "RPBE": 200.64, "PBEsol": 200.63}], "agreement": {"margin": 0.1, "all methods": {"on_each_member's_sign": {"agree": 2, "disagree": 0}, "on_each_pair's_order": {"agree": 1, "disagree": 0}}, "RPBE against r²SCAN": {"on_each_member's_sign": {"agree": 2, "disagree": 0}, "on_each_pair's_order": {"agree": 1, "disagree": 0}, "mean_difference": -0.095, "mean_absolute_difference_as_percent_of_the_mean_size": 0.0, "mean_absolute_difference_in_changes_between_members_as_percent_of_their_mean_size": 11.1}, "PBEsol against r²SCAN": {"on_each_member's_sign": {"agree": 2, "disagree": 0}, "on_each_pair's_order": {"agree": 1, "disagree": 0}, "mean_difference": -0.095, "mean_absolute_difference_as_percent_of_the_mean_size": 0.0, "mean_absolute_difference_in_changes_between_members_as_percent_of_their_mean_size": 6.7}}}, {"quantity": "shift from free HCl's Cl bonded to H, in eV", "methods_and_checks": ["Plane-wave PAW DFT in VASP 6.6.1, as the difference of total energies with and without a core hole, corrected on a surface for the hole's periodic images. Each functional takes the same structure, which r²SCAN+rVV10 in our DFT code relaxed, mostly from a learned potential's proposal. Each element's binding energies are tied to one measured line, so the functionals' agreement on their size shows little, and it's their changes between members that test them. The runs have a frozen core, and on our test molecules r²SCAN's 2p shifts of Al, Si, P and S were on average 6 to 7% larger than all-electron PySCF's, by up to 0.6 eV, and some metals' were off by as large a share or more. A small shift whose initial- and final-state parts nearly cancel can be off by a larger one. A member with unlike atoms of an element gives the sort that its note names. Unless the quantity names an element, that atom can be of another element from one member to the next, as the one that binds comes first. Outside metals each face has its own zero, its vacuum level, so a change of binding energy between faces includes that of their potentials, and spectra wouldn't show it as it stands. Members can differ in their site and coverage, and their own records have the known errors."], "members": [{"member": "bare C54-TiSi₂(001)", "note": "2p3/2 of Cl in HCl, bonded to H, and to Ti of the surface; counted from free HCl's Cl bonded to H; its sort is unchecked against measurements", "r²SCAN": -2.47, "RPBE": -2.69, "PBEsol": -2.5}, {"member": "bare RuAl(110)", "note": "2p3/2 of Cl in HCl, bonded to H, and to Ru of the surface; counted from free HCl's Cl bonded to H; its sort is unchecked against measurements", "r²SCAN": -1.93, "RPBE": -2.17, "PBEsol": -1.97}], "agreement": {"margin": 0.1, "all methods": {"on_each_member's_sign": {"agree": 2, "disagree": 0}, "on_each_pair's_order": {"agree": 1, "disagree": 0}}, "RPBE against r²SCAN": {"on_each_member's_sign": {"agree": 2, "disagree": 0}, "on_each_pair's_order": {"agree": 1, "disagree": 0}, "mean_difference": -0.23, "mean_absolute_difference_as_percent_of_the_mean_size": 10.5, "mean_absolute_difference_in_changes_between_members_as_percent_of_their_mean_size": 3.7}, "PBEsol against r²SCAN": {"on_each_member's_sign": {"agree": 2, "disagree": 0}, "on_each_pair's_order": {"agree": 1, "disagree": 0}, "mean_difference": -0.035, "mean_absolute_difference_as_percent_of_the_mean_size": 1.6, "mean_absolute_difference_in_changes_between_members_as_percent_of_their_mean_size": 1.9}}}, {"quantity": "shift from the substrate's own line, of a surface atom that the species has changed, in eV", "methods_and_checks": ["Plane-wave PAW DFT in VASP 6.6.1, as the difference of total energies with and without a core hole, corrected on a surface for the hole's periodic images. Each functional takes the same structure, which r²SCAN+rVV10 in our DFT code relaxed, mostly from a learned potential's proposal. Each element's binding energies are tied to one measured line, so the functionals' agreement on their size shows little, and it's their changes between members that test them. The runs have a frozen core, and on our test molecules r²SCAN's 2p shifts of Al, Si, P and S were on average 6 to 7% larger than all-electron PySCF's, by up to 0.6 eV, and some metals' were off by as large a share or more. A small shift whose initial- and final-state parts nearly cancel can be off by a larger one. A member with unlike atoms of an element gives the sort that its note names. Unless the quantity names an element, that atom can be of another element from one member to the next, as the one that binds comes first. Outside metals each face has its own zero, its vacuum level, so a change of binding energy between faces includes that of their potentials, and spectra wouldn't show it as it stands. Members can differ in their site and coverage, and their own records have the known errors."], "members": [{"member": "bare C54-TiSi₂(001)", "note": "2p3/2 of surface Ti bonded to 8 Si, and to Cl of the species; its sort is unchecked against measurements", "r²SCAN": 0.53, "RPBE": 0.49, "PBEsol": 0.49}, {"member": "bare RuAl(110)", "note": "3d5/2 of surface Ru bonded to 6 Al and 4 Ru, and to Cl of the species; its sort is unchecked against measurements", "r²SCAN": 0.06, "RPBE": 0.05, "PBEsol": 0.07}], "agreement": {"margin": 0.1, "all methods": {"on_each_member's_sign": {"agree": 1, "disagree": 0, "too_close_to_tell": 1}, "on_each_pair's_order": {"agree": 1, "disagree": 0}}, "RPBE against r²SCAN": {"on_each_member's_sign": {"agree": 1, "disagree": 0, "too_close_to_tell": 1}, "on_each_pair's_order": {"agree": 1, "disagree": 0}, "mean_difference": -0.025, "mean_absolute_difference_as_percent_of_the_mean_size": 8.5, "mean_absolute_difference_in_changes_between_members_as_percent_of_their_mean_size": 6.4}, "PBEsol against r²SCAN": {"on_each_member's_sign": {"agree": 1, "disagree": 0, "too_close_to_tell": 1}, "on_each_pair's_order": {"agree": 1, "disagree": 0}, "mean_difference": -0.015, "mean_absolute_difference_as_percent_of_the_mean_size": 8.5, "mean_absolute_difference_in_changes_between_members_as_percent_of_their_mean_size": 10.6}}}]}